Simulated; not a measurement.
{"formula": "Sr6Mg5In", "space_group": "Cmmm", "property": "Bader charges", "method": {"name": "r²SCAN, with Bader's analysis of the density", "program": "our DFT code", "known_error": "In our tests on over 100 crystals, our DFT code's and VASP's mean charges of an element differed by 0.01 e in the median, and by about 0.3 e at most, in perchlorates, where our DFT code's match a calculation with all the electrons."}, "notes": ["Sites are numbered by element in the order of the structure's list, and are given only where an element's atoms differ by 0.05 e or more.", "A Bader charge is not an oxidation state: in a salt it's usually smaller, and in an alloy it also counts how the atoms share the space.", "Our own script averages the atoms' charges, and gives any maximum of the density on a bond between two like atoms of a non-metal or metalloid to those atoms.", "Electrons between the atoms, as in an electride, count as an atom's unless the density has a maximum there."], "values": {"mean_charges_e": {"Sr": 1.17, "Mg": -1.02, "In": -1.91}, "charges_of_unlike_sites_e": {"Mg1": -0.98, "Mg2": -1.09, "Mg3": -0.96}, "mean_basin_volumes_Å3": {"Sr": 24.9, "Mg": 45.8, "In": 55.6}}, "structure": {"cell": {"a": 5.857, "b": 17.596, "c": 8.417}, "sites": [["Sr", "4k", 0, 0, 0.2579], ["Sr", "8n", 0, 0.337, 0.253], ["Mg", "2b", 0.5, 0, 0], ["Mg", "4i", 0, 0.1676, 0], ["Mg", "4j", 0, 0.1714, 0.5], ["In", "2c", 0.5, 0, 0.5]], "relaxed_in": "r²SCAN", "starting_structure": "a calculated one from the Alexandria database"}, "ground_state": {"method": "r²SCAN", "program": "our DFT code", "energy_above_hull_meV_per_atom": 47, "magnetic_order": "none"}, "run_times": {"this_property": ["Our DFT code, r²SCAN single point with Bader charges (12 atoms, 192 k-points): 13 s on 16 vCPUs (AMD EPYC)."]}}